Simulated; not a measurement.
{"formula": "Lu2O3", "space_group": "C2/m", "property": "orbital make-up of the electronic states", "method": {"name": "r²SCAN, with Löwdin's projections of the states", "program": "our DFT code", "known_error": "In our tests on 61 crystals, our DFT code and VASP agreed within 0.05 eV on a centre and 1 point on a share nine times in ten, but another choice of orbitals often changes a share by 10 to 60% of itself, and typically moves a centre by 0.1 eV, or by 0.3 for an early metal's d and 0.7 for a metal's p."}, "notes": ["Our DFT code projects the states on free atoms' orbitals, made orthogonal by Löwdin's method, and our own script averages over energy, so counts and shares are approximate.", "A shell's centre is the mean energy of the middle 80% of its filled states, over all its element's atoms, and its marks are the means around their 10% and 90% points. Its count includes its share of the bonds, so a formally empty shell has one too.", "What a shell has below the lowest energy that is counted, as in the 2s bands of N, O and F, is left out, so its count can be short.", "Energies are from the valence-band top, and states are counted down to −12 eV. A shell may have gaps between its marks, so its centre is a mean and needn't be a level. Weight in a distant band can pull a mark far out, and the centre too.", "The shares of the highest filled and the lowest empty state are means over any states that are degenerate with them. Those within 0.3 eV can differ, since a flatter band nearby can outweigh that state.", "The rest of the states lies in shells that aren't named, such as most elements' outer s, or in no orbital, as between the atoms. Most metals' empty p shells aren't projected on, so their neighbours' counts and shares take in part of that weight.", "The d shell of Lu is wide enough to take in part of the neighbours' states, so its weight in the filled states can be too high.", "r²SCAN puts Lu's filled 4f levels too high, so their centre is too shallow, and their share of the highest filled states can be too high.", "These states are calculated without spin–orbit coupling, which would split Lu 4f.", "The remaining notes are on the crystal's structure and ground state.", "The gap in r²SCAN is typically 20 to 30% too narrow, by our tests."], "caution": "The crystal's structure or ground state is in some doubt; see the notes after the results.", "values": {"filled_shells": {"Lu 5d": {"electrons_per_atom": 1.2, "centre_eV": -2.68, "lower_mark_eV": -3.9, "upper_mark_eV": -1.0}, "Lu 4f": {"electrons_per_atom": 14.0, "centre_eV": -1.75, "lower_mark_eV": -2.3, "upper_mark_eV": -1.2}, "O 2p": {"electrons_per_atom": 4.9, "centre_eV": -2.09, "lower_mark_eV": -3.6, "upper_mark_eV": -0.4}}, "shares_within_0.3_eV_of_the_valence_band_top_percent": {"O 2p": 74, "Lu 4f": 22, "Lu 5d": 2, "the rest": 2}, "shares_within_0.3_eV_of_the_conduction_band_bottom_percent": {"Lu 5d": 69, "O 2p": 12, "the rest": 18}, "shares_of_the_highest_filled_state_percent": {"O 2p": 78, "Lu 4f": 18, "Lu 5d": 2, "the rest": 1}, "shares_of_the_lowest_empty_state_percent": {"Lu 5d": 75, "O 2p": 13, "Lu 4f": 1, "the rest": 12}}, "structure": {"cell": {"a": 13.755, "b": 3.387, "c": 8.413, "beta": 100.39}, "sites": [["Lu", "4i", 0.1352, 0, 0.4867], ["Lu", "4i", 0.1914, 0, 0.1374], ["Lu", "4i", 0.4678, 0, 0.1853], ["O", "2a", 0, 0, 0], ["O", "4i", 0.0305, 0, 0.657], ["O", "4i", 0.292, 0, 0.3779], ["O", "4i", 0.3257, 0, 0.0323], ["O", "4i", 0.3727, 0, 0.7194]], "relaxed_in": "r²SCAN", "starting_structure": "a calculated one from the Materials Project"}, "ground_state": {"method": "r²SCAN", "program": "our DFT code", "energy_above_hull_meV_per_atom": 43, "magnetic_order": "none"}, "notes_on_the_results": {"notes": ["The remaining notes are on the crystal's structure and ground state.", "The crystal lies 43 meV per atom above another structure of this formula, a measured one (COD 1537844) in space group Ia-3."]}, "run_times": {"this_property": ["Our DFT code, r²SCAN single point with density of states (15 atoms, 192 k-points, 2,023-point k-mesh for the density of states): 80 s on 16 vCPUs (AMD EPYC)."]}}